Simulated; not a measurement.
{"formula": "CaBiO3", "space_group": "R3", "property": "dielectric response", "method": {"name": "r²SCAN perturbation theory, at 0 K", "program": "dft", "known_error": "In our tests of r²SCAN on salts of Pb or Bi, without spin–orbit coupling, the static permittivity was typically 17% from the measured one and up to 68% (12 crystals), and no electronic permittivity under 10 was compared with a measurement."}, "notes": ["r²SCAN can greatly overstate the polar distortion of a salt of Pb or Bi, and the frequencies and the static permittivity may then be well off.", "The indices and the reflectance, at normal incidence, hold well below the gap and above the vibrations, and the polarisability is by Clausius and Mossotti's relation. A single permittivity is a mean over directions, and the single index and the reflectance follow from the mean electronic permittivity. The principal indices are listed lowest first, and the birefringence is their spread.", "Tensors have x along a and y in the plane of a and b, and a Born tensor is that of the atom at its site's listed position, with a row for each direction of the field. An element's sites are numbered in the structure's order.", "The listed frequencies are harmonic, at Γ and transverse, with each degenerate set given once. Stability away from Γ wasn't calculated.", "The static permittivity is for a cell that keeps its shape, so it leaves out any part from a piezoelectric strain.", "The remaining notes are on the crystal's structure and ground state.", "The gap in r²SCAN is typically 20 to 30% too narrow, by our tests."], "caution": "Some of these results are doubtful; see the notes after them.", "structure": {"cell": {"a": 5.818, "c": 15.287}, "sites": [["Ca", "3a", 0, 0, 0], ["Ca", "3a", 0, 0, 0.494], ["Bi", "3a", 0, 0, 0.2181], ["Bi", "3a", 0, 0, 0.7081], ["O", "9b", 0.0443, 0.7081, 0.7734], ["O", "9b", 0.0612, 0.3761, 0.2813]], "relaxed_in": "r²SCAN", "starting_structure": "a calculated one from the Alexandria database"}, "values": {"static_permittivity": 20.6, "electronic_permittivity": 6.03, "ionic_permittivity": 14.6, "refractive_index": 2.46, "principal_refractive_indices": [2.449, 2.449, 2.469], "birefringence": 0.02, "reflectance_below_the_gap": 0.177, "electronic_polarisability_Å3_per_formula_unit": 11.2, "static_permittivity_tensor": [[19.3, 0, 0], [0, 19.3, 0], [0, 0, 23.1]], "electronic_permittivity_tensor": [[6.0, 0, 0], [0, 6.0, 0], [0, 0, 6.1]], "born_charges_e": [{"site": "Ca1", "mean": 2.39, "tensor": [[2.5, 0.18, 0], [-0.18, 2.5, 0], [0, 0, 2.17]]}, {"site": "Ca2", "mean": 2.42, "tensor": [[2.47, -0.24, 0], [0.24, 2.47, 0], [0, 0, 2.3]]}, {"site": "Bi1", "mean": 4.63, "tensor": [[4.7, 0.69, 0], [-0.69, 4.7, 0], [0, 0, 4.51]]}, {"site": "Bi2", "mean": 5.44, "tensor": [[5.33, -1.3, 0], [1.3, 5.33, 0], [0, 0, 5.66]]}, {"site": "O1", "mean": -2.4, "tensor": [[-2.48, 0.57, -0.48], [0.39, -2.32, 0.8], [-0.72, 0.82, -2.4]]}, {"site": "O2", "mean": -2.56, "tensor": [[-1.82, 0.01, 0.06], [-0.26, -3.37, -1.3], [0.2, -1.21, -2.48]]}], "infrared_active_frequencies_cm-1": [114, 126, 181, 200, 210, 216, 232, 252, 267, 283, 316, 328, 380, 404, 418, 455, 487, 547], "permittivity_that_each_adds": [1.61, 2.54, 0.14, 0.2, 0.13, 1.87, 0.31, 0.72, 1.1, 0.13, 2.77, 0.41, 1.2, 0.4, 0.39, 0.38, 0.25, 0.0], "other_optical_frequencies_cm-1": [], "highest_polar_longitudinal_frequency_cm-1": 566}, "ground_state": {"method": "r²SCAN", "program": "dft", "energy_above_hull_meV_per_atom": 20, "magnetic_order": "none"}, "notes_on_the_results": {"notes": ["The k-mesh may be coarse for the vibrations. It wasn't refined further, since a small error in their forces would change the static permittivity by under 4%.", "Of the 14.6 that the ions add to the mean permittivity, 2.77 comes from the vibration at 316 cm⁻¹ (kinetic energy 80% O and 16% Ca), 2.54 from that at 126 cm⁻¹ (83% Bi and 12% O) and 1.87 from that at 216 cm⁻¹ (61% Ca and 39% O). The lowest vibration that adds 0.1 or more is at 114 cm⁻¹ (77% Bi, 12% Ca and 11% O), and adds 1.61. The polar vibrations' mean frequency, weighted by what each adds and taken over inverse squares, is 186 cm⁻¹.", "The lowest optical vibration's kinetic energy is 77% Bi, 12% Ca and 11% O, and the highest one's 100% O.", "With so narrow a gap the electronic permittivity can be far off.", "The remaining notes are on the crystal's structure and ground state.", "The crystal lies 20 meV per atom above another structure of this formula, one from OQMD in space group R3 too but with its atoms arranged differently."]}, "run_times": {"this_property": ["r²SCAN DFPT Γ-point phonons, permittivity and Born charges with their ground state (10 atoms, 100 k-points, further k-points of its own for the field's response): 16 s on 16 vCPUs (AMD EPYC)."]}}